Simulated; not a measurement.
{"formula": "AgAuIn2O4", "space_group": "P-6m2", "property": "doping limits", "method": {"name": "r²SCAN supercells of the charged native defects, at one k-point, corrected for their size, and set against HSE06's band edges", "program": "VASP 6.6.1, with our DFT code for the band edges and the permittivity, and pydefect 0.10.1 for the correction", "known_error": "Where two crystals' limits differed by 0.75 eV or more, the one with the lower value had reached the higher measured carrier density in 26 of 26 p-type pairs, mostly against three oxides, and 36 of 47 n-type ones, and in wide gaps the limits can be too hopeful by 0.7 eV or more."}, "notes": ["A limit is the Fermi level at which the first of these native defects costs nothing, and says nothing of whether a dopant dissolves or is shallow.", "The remaining notes are on the crystal's structure and ground state.", "r²SCAN puts Cu's and Ag's filled d levels too high, so such a compound's gap is typically 0.8 to 1.5 eV too narrow, and can close."], "caution": "Some of these results are doubtful; see the notes after them.", "values": {"host_band_gap_eV": 0.73, "p_type_limit_above_valence_band_eV": -2.84, "n_type_limit_below_conduction_band_eV": -0.43, "growth_for_these_limits": "the only one that competing phases leave", "are_only_lower_bounds": true}, "structure": {"cell": {"a": 3.301, "c": 12.506}, "sites": [["Ag", "1a", 0, 0, 0], ["Au", "1d", "1/3", "2/3", 0.5], ["In", "2i", "2/3", "1/3", 0.2519], ["O", "2g", 0, 0, 0.1667], ["O", "2h", "1/3", "2/3", 0.336]], "relaxed_in": "r²SCAN", "starting_structure": "a calculated one from the Open Quantum Materials Database"}, "ground_state": {"method": "r²SCAN", "program": "our DFT code", "energy_above_hull_meV_per_atom": 19, "magnetic_order": "none"}, "notes_on_the_results": {"notes": ["The limits are from vacancies of Ag, Au, In and O; interstitial Ag, Au, In and O; the antisites O on Ag, O on Au, O on In, Ag on O, Au on O, Au on Ag, In on O, In on Ag, In on Au, Ag on In and Au on In. Net charges are in brackets, with any spin. With its electrons paired, each is taken at its usual charges, or, if it has none, at growing charges of both signs, up to one that is too great for it, and beyond 4 only as far as its ions' full charges lead. Unpaired electrons are tried where one of those states has a level for them. A listed state needn't be the defect's stable one anywhere in the gap, and at a high charge may include carriers that the host traps beside it. The supercell has 72 atoms, and its images lie 9.9 Å apart. There, at one mean-value k-point, away from Γ, VASP relaxed 107 defect structures with PBEsol, and then, with r²SCAN, each defect's best at each charge that it held. A relaxation stops, often at its first step in the second functional, once it is predicted to gain under 4 meV more in the first or 8 meV in the second, and that gain is counted. One that runs out of steps may have up to 50 meV left. The size correction (after Kumagai and Oba) uses a static permittivity of 7.4 to 8.8 by axis, from our DFT code's perturbation theory with r²SCAN. That functional gives this crystal next to no gap, so the permittivity is a rough one, from a coarse k-mesh that avoids the points of high symmetry, and with the response to a field in HSE06.", "Aligned by the mean electrostatic potential, HSE06's valence-band top lies 0.47 eV below r²SCAN's, and its conduction-band bottom 0.23 eV above r²SCAN's, whose gap is 0.03 eV with the supercell's settings. Since its bands meet or nearly do, r²SCAN's edges needn't be the same states as HSE06's, so whatever rests on them is rough. Spin–orbit coupling is left out, and may narrow that gap by up to a few tenths of an eV. The chemical potentials are bounded by the crystal's competing phases, calculated in our DFT code with r²SCAN at 0 K, and by O₂ at 1000 K and 1 bar, with free energies from CODATA and the NIST-JANAF tables. Any lower form of its own formula is ignored. These energies put the crystal 19 meV per atom above its competing phases of other formulas, which is within the functional's error, so it is taken as level with them, which narrows the chemical potentials' range or fixes them.", "p-type limit: −2.84 eV, counted from the valence-band top into the gap, and so inside the band. Only with the Fermi level there would In on O (2+, spin 1/2) cost nothing. This is with chemical potentials, counted from the elements at 0 K, of −0.17 eV for Ag, −0.02 eV for Au, −4.10 eV for In and −0.35 eV for O, in equilibrium with solid AgAu₃ from the Materials Project, solid In₂O₃ from the Materials Project, solid AgAuO₂ from the Materials Project and solid AgInO₂ from the Materials Project. By these energies the crystal can't form from O₂ at 1000 K and 1 bar (−1.10 eV for O).", "In that growth, with the Fermi level at the valence-band top, the formation energies, in the order in which the donors would pin it, are 5.68 eV for In on O (2+, spin 1/2), 3.10 eV for O on Au (+), 3.26 eV for Au on O (+), 3.34 eV for Ag on O (+), 4.72 eV for interstitial In (+) and 5.93 eV for In on O (+). In on O (2+, spin 1/2) has 1 O at 2.08 Å and 1 Au at 2.52 Å, where O had 1 Au at 2.05 Å and 3 In at 2.18 Å (of which 3 In are now 3.47 to 4.47 Å away), and lies 2.6 Å off the site, and one Au atom has moved 1.5 Å off its site.", "n-type limit: −0.43 eV, counted from the conduction-band bottom into the gap, and so inside the band. Only with the Fermi level there would Ag on In (−, spin 1/2) cost nothing. This is in the same growth.", "In that growth, with the Fermi level at the conduction-band bottom, the formation energies, in the order in which the acceptors would pin it, are 0.43 eV for Ag on In (−, spin 1/2), 0.50 eV for the Ag vacancy (−), 1.02 eV for Ag on In (2−), 0.60 eV for the Au vacancy (−), 3.99 eV for O on In (2−, spin 1/2), 2.53 eV for O on Ag (−), 2.54 eV for O on Au (−), 4.35 eV for O on In (−) and 10.15 eV for In on O (−). Where a defect costs more at a greater charge, by these energies it never takes that charge with the Fermi level in the gap. Ag on In (−, spin 1/2) has 6 O at 2.19 to 2.37 Å, where In had 6 O at 2.18 Å.", "The O vacancy (2+), the O vacancy (+), interstitial Ag (+), interstitial Au (3+), interstitial Au (+), interstitial Au (2+), interstitial In (3+), interstitial In (2+), O on Ag (+), O on Au (3+), O on Au (2+), O on In (+), Ag on O (3+), Ag on O (2+), Au on O (3+), Au on O (2+), Au on Ag (2+), Au on Ag (+), In on O (3+), In on Ag (2+), In on Ag (+), In on Au (2+), In on Au (+), the In vacancy (−) and the In vacancy (2−) are left out, since each doesn't hold that charge here, and takes electrons from the valence band or from distant atoms. The In vacancy (3−), interstitial O (2−), interstitial O (−), O on Ag (3−), O on Ag (2−), O on Au (3−), O on Au (2−), O on In (3−), Ag on O (−), Au on O (−), Au on In (2−), Au on In (−), In on O (3−) and In on O (2−) are left out, since each doesn't hold that charge here, and gives electrons to the conduction band or to distant atoms. Whether a defect holds a charge was tested only in PBEsol or r²SCAN, so a state that is left out might be held with the Fermi level between r²SCAN's band edge and HSE06's. Both limits lie beyond r²SCAN's own band edges, so such a state could pin the Fermi level sooner. Ag on Au wasn't calculated, being neutral at the ions' usual charges. But such an added ion may take another charge, so a limit may be too hopeful. A hole or an electron in a wide orbital that is made of a band's own states is taken to move with that band's edge from r²SCAN to HSE06. The formation energies above include that change, which is 0.46 eV for In on O (−). Far inside a band, a charge state that wasn't calculated can form first. So may one that the defect doesn't hold at the band's edge. Such a limit can therefore be too hopeful, by up to about 1 eV.", "A separate study of Ag on Au found a state at a charge of +1 that isn't counted here. In the same growth it would put the p-type limit at −0.12 eV, so the one that is given may be too hopeful.", "The remaining notes are on the crystal's structure and ground state.", "Spin–orbit coupling takes the ground state's density of states at the Fermi level from 0.02 to 0.11 per eV per atom."]}, "run_times": {"this_property": ["Our DFT code, r²SCAN single point (8 atoms, 98 k-points): 6 s on 4 vCPUs (AMD EPYC).", "Our DFT code, HSE06 single point with band energies (8 atoms, 192 k-points, bands at 4 k-points): 58 s on 16 vCPUs (AMD EPYC).", "Our DFT code, HSE06 single point (8 atoms, 192 k-points): 23 s on 16 vCPUs (AMD EPYC).", "Our DFT code, r²SCAN single point with band energies (8 atoms, 243 k-points, bands at 4 k-points): 11 s on 4 vCPUs (AMD EPYC).", "Our DFT code, r²SCAN DFPT permittivity and Born charges with their ground state (8 atoms, 98 k-points): 4.7 min on 4 vCPUs (AMD EPYC).", "Our DFT code, HSE06 DFPT permittivity and Born charges with their ground state (8 atoms, 98 k-points): 16 min on 16 vCPUs (AMD EPYC).", "Our DFT code, r²SCAN DFPT Γ-point phonons with their ground state (8 atoms, 98 k-points): 22 min on 4 vCPUs (AMD EPYC).", "pydefect, finite-size charge corrections, 122 runs: 2 to 4 s each on 4 vCPUs, summing to 6.1 min.", "Its runs, timed or not, include those on the perfect crystal, and any on an element, but not those behind its hull of competing phases."]}}